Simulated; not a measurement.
{"formula": "BaAgPdF6", "space_group": "P1", "property": "electric field gradients and quadrupole couplings", "method": {"name": "r²SCAN", "program": "dft", "known_error": "In our tests on 74 crystals, none a known magnet or with a U, 83 quadrupole couplings lay typically 10% from the measured ones, but small ones can be far off, and in four salts with nearly degenerate d orbitals Fe's Mössbauer splittings were mostly 1.6 to 3 times too large."}, "notes": ["The gradients are for atoms at rest. Vzz is the tensor's principal value of largest size. A coupling is the size of eQVzz/h, for the isotope's tabulated quadrupole moment Q (Stone, IAEA, INDC(NDS)-0833, 2021). A site's number counts its element's sites in the structure's order.", "The gradients are those of the magnetic state, whose order, uneven filling of the orbitals or slight distortion can give a site a gradient or an asymmetry that the structure's symmetry forbids. Where it makes a site's atoms differ, the largest is given. An NQR line leaves out the hyperfine field of that order, which would split it.", "The remaining notes are on the crystal's structure and ground state.", "r²SCAN can choose the wrong magnetic order, or give one to a crystal that really has none."], "caution": "The crystal's structure or ground state is in some doubt; see the notes after the results.", "structure": {"cell": {"a": 4.39, "b": 5.641, "c": 5.853, "alpha": 62.23, "beta": 89.82, "gamma": 90.1}, "sites": [["Ag", "1a", 0, 0, 0], ["Ba", "1a", 0.4363, 0.3428, 0.3136], ["Pd", "1a", 0.7182, 0.6737, 0.6563], ["F", "1a", 0.4748, 0.8888, 0.2895], ["F", "1a", 0.4758, 0.7973, 0.8618], ["F", "1a", 0.4789, 0.3432, 0.7719], ["F", "1a", 0.9472, 0.0093, 0.5568], ["F", "1a", 0.9498, 0.5609, 0.4343], ["F", "1a", 0.9467, 0.4179, 0.0245]], "relaxed_in": "r²SCAN", "starting_structure": "a calculated one from the Alexandria database"}, "values": {"sites": {"Ag": {"Vzz_1e21_V_per_m2": 1.2, "asymmetry": 0.79}, "Ba": {"Vzz_1e21_V_per_m2": 3.86, "asymmetry": 0.52, "Vzz_axis": "towards a neighbouring F", "isotope": "137Ba", "quadrupole_coupling_size_MHz": 22.0, "highest_NQR_line_MHz": 11.5}, "Pd": {"Vzz_1e21_V_per_m2": null}, "F1": {"Vzz_1e21_V_per_m2": 9.72, "asymmetry": 0.05}, "F2": {"Vzz_1e21_V_per_m2": 17.8, "asymmetry": 0.07}, "F3": {"Vzz_1e21_V_per_m2": 17.8, "asymmetry": 0.1}, "F4": {"Vzz_1e21_V_per_m2": 15.4, "asymmetry": 0.18}, "F5": {"Vzz_1e21_V_per_m2": 15.6, "asymmetry": 0.14}, "F6": {"Vzz_1e21_V_per_m2": 6.85, "asymmetry": 0.64}}}, "ground_state": {"method": "r²SCAN", "program": "dft", "energy_above_hull_meV_per_atom": 20, "magnetic_order": "antiferromagnetic"}, "notes_on_the_results": {"notes": ["In 10²¹ V/m², Vzz comes out as −14.8 (asymmetry 0.01) at Pd. That isn't given as a value, since it's what is left of large parts that cancel, on which our codes have disagreed.", "The remaining notes are on the crystal's structure and ground state.", "Without a U, the gap in r²SCAN of a compound with moments on an open d shell can be several times too narrow."]}, "run_times": {"this_property": ["r²SCAN single point with electric field gradients (18 atoms, 189 k-points, spin-polarised): 91 s on 16 vCPUs (AMD EPYC)."]}}